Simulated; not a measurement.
{"formula": "Zr2Pd2Sn", "space_group": "P4/mbm", "property": "relaxed structure and formation energy", "method": {"name": "r²SCAN", "program": "dft", "known_error": "On alloys and other crystals with few anions or none in our tests, it missed measured formation enthalpies by 0.05 eV per atom and volumes by 1.5% on average. Its competing phases and elements may have used any of our builds. Put on one zero, their energies agreed within 0.13 meV per atom in nine of ten, but about one magnetic run in fifty ended in another state."}, "notes": ["A learned potential took the relaxation's first steps, and DFT finished it. No distortion of lower symmetry was looked for, except any that an order of spins or orbitals brings, so the crystal may be unstable against one.", "The values with spin–orbit coupling rest on a further run, with no atom moved. All the others leave it out.", "The hull is built from a list of measured and predicted phases of these elements, in the same method. Most of those were relaxed by a learned potential and then loosely by DFT, which in a few left the potential's cell as it was.", "In our tests the cohesive energies of 22 transition metals missed by 0.4 eV per atom on average, and a compound carries its elements' errors in proportion.", "The states at the Fermi level are averaged over about 0.1 eV.", "The formation energy is relative to ω-Zr (lower in r²SCAN than its usual form), fcc Pd (ferromagnetic in r²SCAN, unlike the real metal; the moments lower that metal by about 10 meV per Pd atom) and grey Sn.", "r²SCAN puts grey tin, the reference for Sn, about 0.1 eV per atom too far below white tin, the metal (against the real difference in Mehl et al., arXiv:2010.07168). So a metal's formation energy can be about 0.1 eV too high for each Sn atom, as our fit to measured intermetallics also finds, with a wide scatter. That changes its energy above the hull only where elemental Sn is a competing phase."], "structure": {"cell": {"a": 7.454, "c": 3.477}, "sites": [["Zr", "4g", 0.1708, 0.6708, 0], ["Pd", "4h", 0.3716, 0.8716, 0.5], ["Sn", "2b", 0, 0, 0.5]], "relaxed_in": "r²SCAN", "before_relaxation": {"source": "a calculated one from the Alexandria database", "space_group": "P4/mbm", "cell": {"a": 7.512, "c": 3.493}, "sites": [["Zr", "4g", 0.1698, 0.6698, 0], ["Pd", "4h", 0.3715, 0.8715, 0.5], ["Sn", "2b", 0, 0, 0.5]]}}, "values": {"formation_energy_eV_per_atom": -0.726, "energy_above_hull_meV_per_atom": 64, "cohesive_energy_eV_per_atom": 5.29, "band_gap_eV": 0.0, "states_at_fermi_level_per_eV_per_atom": 0.5, "unenhanced_sommerfeld_coefficient_mJ_per_K2_per_mol_of_atoms": 1.18, "density_g_per_cm3": 8.84, "volume_Å3_per_atom": 19.32, "magnetic_order": "none", "formation_energy_with_spin_orbit_eV_per_atom": -0.724, "band_gap_with_spin_orbit_eV": 0.0, "states_at_fermi_level_with_spin_orbit_per_eV_per_atom": 0.5, "dimensions_of_bonding": 3, "is_polar": false, "nearest_neighbours_Å": {"Pd–Pd": 2.71, "Zr–Pd": 2.74, "Pd–Sn": 2.93}, "neighbours": {"Zr": "6 Pd (2 at 2.74 and 4 at 2.85 Å), 4 Sn at 3.27 Å and 3 Zr (2 at 3.48 and 1 at 3.60 Å)", "Pd": "1 Pd at 2.71 Å, 6 Zr (2 at 2.74 and 4 at 2.85 Å) and 2 Sn at 2.93 Å", "Sn": "4 Pd at 2.93 Å, 8 Zr at 3.27 Å and 2 Sn at 3.48 Å"}, "lowest_mixture_of_other_formulas": [{"formula": "ZrPdSn", "space_group": "F-43m", "share_of_atoms": 0.6, "formation_energy_eV_per_atom": -0.863, "structure_is_from": "the Materials Project"}, {"formula": "ZrPd", "space_group": "Cmcm", "share_of_atoms": 0.4, "formation_energy_eV_per_atom": -0.68, "structure_is_from": "the Materials Project"}], "energy_above_that_mixture_meV_per_atom": 64}, "notes_on_the_results": {"notes": ["Another structure of this formula, one built by analogy in space group P4_2/mnm, lies 24 meV per atom below the crystal. That structure has a formation energy of −0.750 eV per atom and 19.2 Å³ per atom, and is listed with 20 atoms in its primitive cell. On its own mesh of k-points, that structure's gap is zero in r²SCAN.", "The relaxed crystal is itself among the listed phases, one built by analogy.", "No lower state came from starting with parallel spins."]}, "run_times": {"relaxation_and_ground_state": ["The learned potential PET-MAD, first guess at the structure, which DFT may not use (10 atoms): 9 s on 4 vCPUs (Intel Xeon).", "r²SCAN single point, 5 runs (10 atoms): from 6 s (63 k-points, spin-polarised) to 12 s (448 k-points) on 4 vCPUs (AMD EPYC), summing to 43 s.", "r²SCAN relaxation (10 atoms, 192 k-points, 4 steps): 14 s on 4 vCPUs (AMD EPYC).", "r²SCAN single point with band energies (10 atoms, 224 k-points, bands at 138 k-points): 7 s on 16 vCPUs (AMD EPYC).", "r²SCAN single point with density of states (10 atoms, 108 k-points, 864-point k-mesh for the density of states): 17 s on 4 vCPUs (AMD EPYC).", "r²SCAN+SOC single point with density of states (10 atoms, 108 k-points, 864-point k-mesh for the density of states): 17 s on 16 vCPUs (AMD EPYC).", "Together these used 12 vCPU-minutes."]}}